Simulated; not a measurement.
{"formula": "C7H8N2O", "space_group": "P2_1", "property": "Bader charges", "method": {"name": "r²SCAN+rVV10, with Bader's analysis of the density", "program": "our DFT code", "known_error": "In our tests on over 100 crystals, our DFT code's and VASP's mean charges of an element differed by 0.01 e in the median, and by about 0.3 e at most, in perchlorates, where our DFT code's match a calculation with all the electrons."}, "notes": ["Sites are numbered by element in the order of the structure's list, and are given only where an element's atoms differ by 0.05 e or more.", "A Bader charge is not an oxidation state: in a salt it's usually smaller, and in an alloy it also counts how the atoms share the space.", "Our own script averages the atoms' charges, and gives any maximum of the density on a bond between two like atoms of a non-metal or metalloid to those atoms.", "The remaining notes are on the crystal's structure and ground state.", "In a crystal of molecules, the gap in r²SCAN+rVV10 was typically 35 to 45% narrower than by G₀W₀ in our tests."], "values": {"mean_charges_e": {"C": 0.32, "H": 0.21, "O": -1.3, "N": -1.33}, "charges_of_unlike_sites_e": {"C1": -0.02, "C2": -0.02, "C3": -0.04, "C4": 2.02, "C5": 0.39, "C6": -0.04, "C7": -0.02, "H1": 0.07, "H2": 0.05, "H3": 0.04, "H4": 0.5, "H5": 0.48, "H6": 0.04, "H7": 0.48, "H8": 0.05}, "mean_basin_volumes_Å3": {"C": 10.0, "H": 5.4, "O": 15.8, "N": 15.6}}, "structure": {"cell": {"a": 4.595, "b": 5.164, "c": 13.607, "beta": 95.19}, "sites": [["C", "2a", 0.0246, 0.0065, 0.1995], ["C", "2a", 0.0568, 0.3414, 0.7273], ["C", "2a", 0.1189, 0.5, 0.895], ["C", "2a", 0.21, 0.8656, 0.6078], ["C", "2a", 0.2835, 0.1646, 0.7487], ["C", "2a", 0.346, 0.3248, 0.9159], ["C", "2a", 0.427, 0.157, 0.8435], ["H", "2a", 0.0514, 0.8526, 0.3466], ["H", "2a", 0.0537, 0.6298, 0.9517], ["H", "2a", 0.2027, 0.1411, 0.2169], ["H", "2a", 0.2331, 0.5988, 0.4986], ["H", "2a", 0.3976, 0.4703, 0.3222], ["H", "2a", 0.3939, 0.5219, 0.1406], ["H", "2a", 0.428, 0.2039, 0.4455], ["H", "2a", 0.4621, 0.318, 0.9888], ["O", "2a", 0.0629, 0.3787, 0.3984], ["N", "2a", 0.3513, 0.7178, 0.5463], ["N", "2a", 0.3833, 0.001, 0.6764]], "relaxed_in": "r²SCAN+rVV10", "starting_structure": "a measured one from the Crystallography Open Database"}, "ground_state": {"method": "r²SCAN+rVV10", "program": "our DFT code", "energy_above_hull_meV_per_atom": 128, "magnetic_order": "none"}, "notes_on_the_results": {"notes": ["The remaining notes are on the crystal's structure and ground state.", "Its volume ends 6% smaller than in the measured structure from which it began. The calculation leaves out thermal and zero-point expansion."]}, "run_times": {"this_property": ["Our DFT code, r²SCAN+rVV10 single point with Bader charges (36 atoms, 112 k-points): 21 s on 16 vCPUs (AMD EPYC)."]}}